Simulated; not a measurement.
{"material": "amorphous Ti₅₀Bi₄₅Ge₅ oxide", "nominal_atomic_percent": {"Bi": 16.22, "Ge": 1.8, "O": 63.96, "Ti": 18.02}, "how_its_cells_were_made": "The learned potential PET-MAD-S 1.6 cooled 6 melts of about 99 atoms (starting temperature 3300 to 3800 K) at 74 to 84 K/ps, with its pressure corrected to DFT's, to 45% of their starting temperature, and then to 300 K in a few ps. VASP, in r²SCAN+rVV10 without spin, then relaxed each glass's atoms and volume at 0 K. Springs kept the hot anions from pairing. So fast a quench leaves more disorder than a real glass has, and the composition may really crystallise or unmix.", "cell": "Number 4 of 6. One cell's values scatter about the glass's.", "atoms_in_the_cell": {"Bi": 16, "Ge": 1, "O": 62, "Ti": 18}, "structure": {"method": "A learned potential's quench, last relaxed in r²SCAN+rVV10 by our DFT code.", "cubic_cell_side_angstrom": 10.913, "positions_angstrom": {"Bi": [[1.9, 2.97, 0.23], [3.73, 6.17, 9.98], [3.03, 7.64, 4.96], [5.59, 5.33, 6.5], [7.36, 8.75, 7.46], [9.15, 3.12, 2.38], [4.95, 10.69, 9.96], [3.9, 4.67, 3.07], [1.29, 0.46, 4.69], [8.41, 10.69, 4.23], [3.26, 2.84, 7.2], [7.25, 1.6, 7.62], [8.59, 5.56, 8.71], [10.69, 2.73, 7.78], [0.94, 6.04, 7.56], [6.86, 7.26, 3.78]], "Ge": [[0.83, 4.07, 4.5]], "O": [[0.1, 10.31, 10.16], [10.07, 10.55, 5.61], [1.02, 2.62, 5.48], [4.51, 8.34, 9.11], [6.63, 3.94, 5.33], [3.39, 10.68, 8.2], [1.74, 7.6, 3.04], [2.92, 0.6, 10.49], [10.01, 4.27, 4.08], [1.0, 1.07, 1.35], [3.84, 6.47, 1.28], [4.79, 2.75, 3.52], [6.65, 5.35, 2.59], [5.5, 0.04, 4.36], [1.3, 9.42, 1.32], [3.95, 9.5, 1.01], [9.06, 1.38, 9.16], [1.67, 5.06, 10.31], [6.7, 9.72, 2.19], [0.93, 5.66, 5.31], [7.21, 7.45, 0.92], [1.52, 9.24, 5.69], [6.75, 3.41, 0.55], [9.96, 1.26, 2.96], [3.16, 0.72, 5.68], [7.2, 3.87, 8.45], [9.69, 7.04, 3.55], [4.22, 8.54, 3.25], [1.35, 9.02, 8.47], [10.17, 4.34, 9.29], [3.13, 0.15, 2.95], [5.97, 5.54, 10.25], [9.72, 5.06, 6.86], [5.16, 0.81, 1.3], [1.89, 3.91, 3.12], [0.79, 0.41, 7.34], [10.51, 7.05, 9.57], [7.13, 2.14, 2.96], [7.82, 1.44, 5.41], [9.23, 9.67, 8.05], [7.51, 9.67, 10.05], [8.79, 5.38, 0.24], [10.23, 7.67, 6.32], [1.51, 4.02, 7.68], [5.76, 1.77, 9.39], [5.17, 6.59, 4.88], [7.87, 6.29, 5.43], [7.5, 9.05, 5.42], [4.26, 9.04, 6.26], [4.29, 4.01, 8.85], [4.2, 3.62, 1.19], [8.89, 0.18, 0.75], [3.82, 4.36, 5.87], [0.0, 3.78, 1.02], [1.08, 1.94, 9.34], [9.74, 8.78, 0.97], [10.51, 9.71, 3.15], [0.3, 6.82, 1.05], [2.98, 6.93, 7.38], [2.26, 7.82, 10.64], [5.37, 1.81, 6.41], [6.2, 10.52, 7.55]], "Ti": [[3.29, 8.73, 7.9], [10.48, 10.78, 1.61], [10.87, 9.39, 6.74], [9.65, 6.14, 5.28], [2.95, 7.99, 1.61], [9.2, 10.68, 9.74], [6.27, 2.35, 4.68], [7.09, 5.58, 0.84], [4.72, 10.89, 6.04], [10.84, 7.95, 2.55], [1.6, 0.09, 8.91], [0.49, 8.31, 10.48], [7.84, 9.13, 0.85], [5.65, 2.46, 1.77], [2.48, 10.85, 1.28], [10.81, 5.32, 0.02], [5.89, 3.61, 9.73], [4.93, 10.2, 2.7]]}}, "density": {"method": "The volume that VASP's r²SCAN+rVV10 gave after the learned potential's quench.", "known_error": "It was 4% from the measured density (root mean square) in 45 oxide glasses and dense films.", "g_per_cm3": 6.73}, "thermal_conductivity": {"method": "Calculated by the harmonic theory of Allen and Feldman, in r²SCAN+rVV10 without spin, by our plane-wave PAW DFT code. That relaxed the cell's atoms again at its volume, to 0.003 eV/Å, and found its force constants by perturbation theory, at 500 eV and Γ. They were interpolated to 4×4×4 wavevectors, with the long-ranged forces of the Born charges. A mode's diffusivity sums its couplings to the others by the heat flux, and we gave that sum's delta function a Gaussian's standard deviation of 1.1 meV, which is four spacings of the lower half of the modes. The modes have Bose–Einstein statistics, and the structure is frozen at every temperature. Anharmonicity, the long free paths of sound waves, any electrons' heat and a film's interfaces are left out.", "known_error": "It usually reads low, and it failed its check on films. For about 55 bulk oxide glasses at room temperature, it gave a median 0.8 of the measured value, and 0.65 to 1.1 for eight in ten. About a quarter of those were measured as diffusivities, which we multiplied by our own heat capacities. For 19 oxide and nitride films the median was 0.8 too, but that range was 0.5 to 1.6, and it predicted the changes between one laboratory's films no better than assuming none. In–Zn and In–Ga–Zn oxides read 0.45 to 0.75, and no oxide of Hf or Zr could be checked. Other temperatures are nearly unchecked, and the cold values can be much lower still, as Si₃N₄'s was at 100 K.", "cautions": ["Some of these results are doubtful; see the notes after them."], "at_300_k_w_per_m_k": 0.718, "along_x_y_and_z_at_300_k_w_per_m_k": [0.675, 0.713, 0.767], "by_temperature_w_per_m_k": {"100 K": 0.34, "150 K": 0.481, "200 K": 0.587, "250 K": 0.664, "300 K": 0.718, "400 K": 0.787, "500 K": 0.825, "600 K": 0.848}, "notes_on_the_results": {"cautions": ["In this cell, some interpolated modes away from Γ are imaginary, and are left out."]}}, "dielectric_response": {"method": "Perturbation theory in r²SCAN+rVV10 by our DFT code, on a shifted 2×2×2 mesh, with the ions' part from the harmonic modes at Γ. One soft mode can dominate that part in a cell.", "known_error": "These weren't themselves checked against measurements. In 356 oxide cells both constants were a median 2% above those of a method in VASP, whose static constant erred by about 25% against measured oxides. That one was 1.6 to 1.8 times too high for five of nine films with much La or Zr, and only 0.4 to 0.6 of the four highest measured constants, those of Nb₂O₅, SrTa₂O₆, LaLuO₃ and a bismuth borate.", "electronic_dielectric_constant": 5.63, "static_dielectric_constant": 34.3, "mean_born_charges_e": {"Bi": 4.59, "Ge": 3.69, "O": -2.69, "Ti": 4.98}}, "run_times": ["r²SCAN+rVV10 relaxation, perturbation theory with a field and Allen–Feldman sums in our DFT code (97 atoms): 681 s on 16 vCPUs (AMD EPYC)."]}